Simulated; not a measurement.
{"formula": "C12H17ClN4O", "space_group": "P-1", "property": "electric field gradients and quadrupole couplings", "method": {"name": "r²SCAN+rVV10", "program": "dft", "known_error": "In our tests on 74 crystals, 83 quadrupole couplings of various elements lay typically 10% from the measured ones, and within 25% four times in five, though small ones can be far off."}, "notes": ["The gradients are for atoms at rest. Vzz is the tensor's principal value of largest size. A coupling is the size of eQVzz/h, for the isotope's tabulated quadrupole moment Q (Stone, IAEA, INDC(NDS)-0833, 2021). A site's number counts its element's sites in the structure's order.", "Our tests had no ²H, and no ¹⁴N in a molecule. Where water or a CH₃, NH₃ or NH₄ group turns, a measured coupling is an average, and can be far smaller.", "The remaining notes are on the crystal's structure and ground state.", "In a crystal of molecules, the gap in r²SCAN+rVV10 was typically 35 to 45% narrower than by G₀W₀ in our tests."], "caution": "Some of these results are doubtful; see the notes after them.", "values": {"sites": {"C1": {"Vzz_1e21_V_per_m2": 2.6, "asymmetry": 0.4}, "C2": {"Vzz_1e21_V_per_m2": -0.61, "asymmetry": 0.8}, "C3": {"Vzz_1e21_V_per_m2": 3.34, "asymmetry": 0.25}, "C4": {"Vzz_1e21_V_per_m2": 2.63, "asymmetry": 0.46}, "C5": {"Vzz_1e21_V_per_m2": -0.48, "asymmetry": 0.76}, "C6": {"Vzz_1e21_V_per_m2": 3.23, "asymmetry": 0.06}, "C7": {"Vzz_1e21_V_per_m2": 0.51, "asymmetry": 0.95}, "C8": {"Vzz_1e21_V_per_m2": -3.41, "asymmetry": 0.09}, "C9": {"Vzz_1e21_V_per_m2": 0.62, "asymmetry": 0.78}, "C10": {"Vzz_1e21_V_per_m2": -0.56, "asymmetry": 0.73}, "C11": {"Vzz_1e21_V_per_m2": -0.35, "asymmetry": 0.26}, "C12": {"Vzz_1e21_V_per_m2": 4.52, "asymmetry": 0.33}, "H1": {"Vzz_1e21_V_per_m2": 2.74, "asymmetry": 0.03, "isotope": "2H", "quadrupole_coupling_size_MHz": 0.189, "highest_NQR_line_MHz": 0.143}, "H2": {"Vzz_1e21_V_per_m2": 2.79, "asymmetry": 0.02, "isotope": "2H", "quadrupole_coupling_size_MHz": 0.193, "highest_NQR_line_MHz": 0.145}, "H3": {"Vzz_1e21_V_per_m2": 2.69, "asymmetry": 0.02, "isotope": "2H", "quadrupole_coupling_size_MHz": 0.186, "highest_NQR_line_MHz": 0.141}, "H4": {"Vzz_1e21_V_per_m2": 2.62, "asymmetry": 0.07, "isotope": "2H", "quadrupole_coupling_size_MHz": 0.181, "highest_NQR_line_MHz": 0.139}, "H5": {"Vzz_1e21_V_per_m2": 3.1, "asymmetry": 0.18, "isotope": "2H", "quadrupole_coupling_size_MHz": 0.214, "highest_NQR_line_MHz": 0.17}, "H6": {"Vzz_1e21_V_per_m2": 2.78, "asymmetry": 0.02, "isotope": "2H", "quadrupole_coupling_size_MHz": 0.192, "highest_NQR_line_MHz": 0.145}, "H7": {"Vzz_1e21_V_per_m2": 2.76, "asymmetry": 0.08, "isotope": "2H", "quadrupole_coupling_size_MHz": 0.19, "highest_NQR_line_MHz": 0.146}, "H8": {"Vzz_1e21_V_per_m2": 3.21, "asymmetry": 0.17, "isotope": "2H", "quadrupole_coupling_size_MHz": 0.222, "highest_NQR_line_MHz": 0.176}, "H9": {"Vzz_1e21_V_per_m2": 2.76, "asymmetry": 0.02, "isotope": "2H", "quadrupole_coupling_size_MHz": 0.191, "highest_NQR_line_MHz": 0.144}, "H10": {"Vzz_1e21_V_per_m2": 2.7, "asymmetry": 0.02, "isotope": "2H", "quadrupole_coupling_size_MHz": 0.186, "highest_NQR_line_MHz": 0.141}, "H11": {"Vzz_1e21_V_per_m2": 2.73, "asymmetry": 0.08, "isotope": "2H", "quadrupole_coupling_size_MHz": 0.189, "highest_NQR_line_MHz": 0.145}, "H12": {"Vzz_1e21_V_per_m2": 2.78, "asymmetry": 0.07, "isotope": "2H", "quadrupole_coupling_size_MHz": 0.192, "highest_NQR_line_MHz": 0.147}, "H13": {"Vzz_1e21_V_per_m2": 2.67, "asymmetry": 0.02, "isotope": "2H", "quadrupole_coupling_size_MHz": 0.185, "highest_NQR_line_MHz": 0.139}, "H14": {"Vzz_1e21_V_per_m2": 2.76, "asymmetry": 0.02, "isotope": "2H", "quadrupole_coupling_size_MHz": 0.191, "highest_NQR_line_MHz": 0.144}, "H15": {"Vzz_1e21_V_per_m2": 2.77, "asymmetry": 0.02, "isotope": "2H", "quadrupole_coupling_size_MHz": 0.191, "highest_NQR_line_MHz": 0.144}, "H16": {"Vzz_1e21_V_per_m2": 2.79, "asymmetry": 0.01, "isotope": "2H", "quadrupole_coupling_size_MHz": 0.192, "highest_NQR_line_MHz": 0.145}, "H17": {"Vzz_1e21_V_per_m2": 2.5, "asymmetry": 0.07, "isotope": "2H", "quadrupole_coupling_size_MHz": 0.173, "highest_NQR_line_MHz": 0.133}, "O": {"Vzz_1e21_V_per_m2": -16.7, "asymmetry": 0.07, "isotope": "17O", "quadrupole_coupling_size_MHz": 10.3, "highest_NQR_line_MHz": 3.1}, "N1": {"Vzz_1e21_V_per_m2": -6.91, "asymmetry": 0.68, "isotope": "14N", "quadrupole_coupling_size_MHz": 3.42, "highest_NQR_line_MHz": 3.14}, "N2": {"Vzz_1e21_V_per_m2": -8.28, "asymmetry": 0.08, "isotope": "14N", "quadrupole_coupling_size_MHz": 4.09, "highest_NQR_line_MHz": 3.15}, "N3": {"Vzz_1e21_V_per_m2": -6.51, "asymmetry": 0.58, "isotope": "14N", "quadrupole_coupling_size_MHz": 3.22, "highest_NQR_line_MHz": 2.88}, "N4": {"Vzz_1e21_V_per_m2": -6.36, "asymmetry": 0.42, "isotope": "14N", "quadrupole_coupling_size_MHz": 3.15, "highest_NQR_line_MHz": 2.69}, "Cl": {"Vzz_1e21_V_per_m2": 34.6, "asymmetry": 0.18, "Vzz_axis": "towards a neighbouring C", "isotope": "35Cl", "quadrupole_coupling_size_MHz": 68.3, "highest_NQR_line_MHz": 34.4}}}, "structure": {"cell": {"a": 8.337, "b": 8.534, "c": 8.738, "alpha": 83.89, "beta": 84.55, "gamma": 91.01}, "sites": [["C", "2i", 0.0279, 0.2511, 0.0953], ["C", "2i", 0.085, 0.6321, 0.2927], ["C", "2i", 0.0809, 0.8111, 0.2872], ["C", "2i", 0.0962, 0.9838, 0.8057], ["C", "2i", 0.1487, 0.8669, 0.4295], ["C", "2i", 0.2156, 0.212, 0.6363], ["C", "2i", 0.2587, 0.5793, 0.2993], ["C", "2i", 0.2427, 0.7506, 0.855], ["C", "2i", 0.2513, 0.9164, 0.829], ["C", "2i", 0.3215, 0.8135, 0.4375], ["C", "2i", 0.3324, 0.6353, 0.4379], ["C", "2i", 0.3942, 1.0005, 0.8571], ["H", "2i", 0.0112, 0.5769, 0.3953], ["H", "2i", 0.0342, 0.5926, 0.1925], ["H", "2i", 0.0733, 0.8179, 0.5342], ["H", "2i", 0.157, 0.8628, 0.1849], ["H", "2i", 0.1474, 0.4447, 0.9819], ["H", "2i", 0.1436, 0.9952, 0.4226], ["H", "2i", 0.1723, 0.2639, 0.5288], ["H", "2i", 0.2558, 0.269, -0.0067], ["H", "2i", 0.2619, 0.4509, 0.3026], ["H", "2i", 0.269, 0.5772, 0.5455], ["H", "2i", 0.2673, 0.305, 0.6947], ["H", "2i", 0.3102, 0.1307, 0.6076], ["H", "2i", 0.3313, 0.6276, 0.1929], ["H", "2i", 0.3708, 0.8522, 0.5393], ["H", "2i", 0.3952, 0.8699, 0.3358], ["H", "2i", 0.4583, 0.6014, 0.4368], ["H", "2i", 0.5029, 0.9293, 0.8595], ["O", "2i", 0.4017, 0.1388, 0.8858], ["N", "2i", 0.0399, 0.0997, 0.1463], ["N", "2i", 0.0819, 0.1281, 0.7307], ["N", "2i", 0.1106, 0.6648, 0.8888], ["N", "2i", 0.1594, 0.3317, 0.0296], ["Cl", "2i", 0.4193, 0.6434, 0.8457]], "relaxed_in": "r²SCAN+rVV10", "starting_structure": "a measured one from the Crystallography Open Database"}, "ground_state": {"method": "r²SCAN+rVV10", "program": "dft", "energy_above_hull_meV_per_atom": 189, "magnetic_order": "none"}, "notes_on_the_results": {"notes": ["By Löwdin's projections, Cl's p orbital along the axis of Vzz holds 1.27 electrons, and the two across it 1.92 each on average. These counts move charge from anions to cations, so they compare only between sites with like neighbours, and to about 0.03 electron. In our tests such counts followed large changes of a gradient, but not always those of about 10%.", "Where the asymmetry is near 1, Vzz's sign and axis say little."]}, "run_times": {"this_property": ["r²SCAN+rVV10 single point with electric field gradients (70 atoms, 80 k-points): 31 s on 16 vCPUs (AMD EPYC).", "r²SCAN+rVV10 single point (70 atoms, 80 k-points): 48 s on 16 vCPUs (AMD EPYC).", "Together these used 21 vCPU-minutes."]}}